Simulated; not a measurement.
{"formula": "K2MnZr3S8", "space_group": "R3m", "property": "altermagnetism and spin splitting", "method": {"name": "r²SCAN+rVV10", "program": "dft", "known_error": "Its classing of a given order agreed with a second analysis for all 137 antiferromagnets in our tests, so it is as sure as the calculated order and structure."}, "notes": ["These values belong to the calculated collinear order, which may well not be the real one, and another order would have others.", "The remaining notes are on the crystal's structure and ground state.", "Without a U, the gap in r²SCAN+rVV10 of a compound with moments on an open d shell can be several times too narrow.", "r²SCAN+rVV10 can choose the wrong magnetic order, or give one to a crystal that really has none."], "values": {"is_altermagnet": false, "largest_spin_moment_within_a_sphere_μB": 4.32}, "structure": {"cell": {"a": 7.421, "c": 23.471}, "sites": [["K", "3a", 0, 0, 0], ["K", "3a", 0, 0, 0.3486], ["Mn", "3a", 0, 0, 0.5045], ["Zr", "9b", 0.1642, 0.8358, 0.8321], ["S", "3a", 0, 0, 0.2243], ["S", "3a", 0, 0, 0.769], ["S", "9b", 0.165, 0.835, 0.1055], ["S", "9b", 0.1698, 0.8302, 0.5608]], "relaxed_in": "r²SCAN+rVV10", "starting_structure": "a calculated one from the Alexandria database"}, "ground_state": {"method": "r²SCAN+rVV10", "program": "dft", "energy_above_hull_meV_per_atom": 21, "magnetic_order": "antiferromagnetic"}, "notes_on_the_results": {"notes": ["In the calculated order, spins are opposed in 2/3 of the Mn–Mn pairs at 7.42 Å and in 1/3 at 8.92 Å. The real crystal's pattern can be another.", "It isn't an altermagnet, since a translation takes one spin's atoms to the other's, which makes the two spins' bands the same at every k-point. None of the orders that were searched is one."]}}